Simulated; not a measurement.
{"formula": "ZrNi15Zn4", "space_group": "P4/mmm", "property": "Bader charges", "method": {"name": "r²SCAN, with Bader's analysis of the density", "program": "our DFT code", "known_error": "In our tests on over 100 crystals, our DFT code's and VASP's mean charges of an element differed by 0.01 e in the median, and by about 0.3 e at most, in perchlorates, where our DFT code's match a calculation with all the electrons."}, "notes": ["Sites are numbered by element in the order of the structure's list, and are given only where an element's atoms differ by 0.05 e or more.", "A Bader charge is not an oxidation state: in a salt it's usually smaller, and in an alloy it also counts how the atoms share the space.", "Our own script averages the atoms' charges, and gives any maximum of the density on a bond between two like atoms of a non-metal or metalloid to those atoms.", "Electrons between the atoms, as in an electride, count as an atom's unless the density has a maximum there.", "The remaining notes are on the crystal's structure and ground state.", "r²SCAN can give a metal moments that are too large, or that the real one lacks, and can choose the wrong order."], "caution": "The crystal's structure or ground state is in some doubt; see the notes after the results.", "values": {"mean_charges_e": {"Zr": 1.56, "Ni": -0.19, "Zn": 0.31}, "charges_of_unlike_sites_e": {"Ni1": -0.55, "Ni2": -0.11, "Ni3": -0.09, "Ni4": -0.1, "Ni5": -0.31, "Ni6": -0.11}, "mean_basin_volumes_Å3": {"Zr": 11.7, "Ni": 11.6, "Zn": 10.5}}, "structure": {"cell": {"a": 3.598, "c": 17.586}, "sites": [["Zr", "1a", 0, 0, 0], ["Ni", "1c", 0.5, 0.5, 0], ["Ni", "2e", 0, 0.5, 0.5], ["Ni", "2h", 0.5, 0.5, 0.2063], ["Ni", "2h", 0.5, 0.5, 0.4025], ["Ni", "4i", 0, 0.5, 0.1091], ["Ni", "4i", 0, 0.5, 0.3044], ["Zn", "2g", 0, 0, 0.2073], ["Zn", "2g", 0, 0, 0.4022]], "relaxed_in": "r²SCAN", "starting_structure": "a calculated one from the Alexandria database"}, "ground_state": {"method": "r²SCAN", "program": "our DFT code", "energy_above_hull_meV_per_atom": 32, "magnetic_order": "ferromagnetic", "kind_of_order_is_decided_in_this_method": false}, "notes_on_the_results": {"notes": ["The remaining notes are on the crystal's structure and ground state.", "The magnetic order is undecided, since the lowest states are too close to rank with confidence."]}, "run_times": {"this_property": ["Our DFT code, r²SCAN single point with Bader charges (20 atoms, 968 k-points, spin-polarised): 3.4 min on 16 vCPUs (Intel Xeon)."]}}